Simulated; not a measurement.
{"formula": "Ba2MgSb2", "space_group": "Ibam", "property": "relaxed structure and formation energy", "method": {"name": "r²SCAN+rVV10", "program": "dft", "known_error": "On compounds with a large volume per atom in our tests, it missed measured formation enthalpies by 0.06 eV per atom and volumes by 1.7% on average. Its competing phases and elements may have used one too. Put on one zero, their energies agreed within 0.13 meV per atom in nine of ten, but about one magnetic run in fifty ended in another state."}, "notes": ["A learned potential took the relaxation's first steps, and DFT finished it. No distortion of lower symmetry was looked for, except any that an order of spins or orbitals brings, so the crystal may be unstable against one.", "The values with spin–orbit coupling rest on a further run, with no atom moved. All the others leave it out.", "The hull is built from a list of measured and predicted phases of these elements, in the same method. Most of those were relaxed by a learned potential and then loosely by DFT, which in a few left the potential's cell as it was.", "The formation energy is relative to bcc Ba, hcp Mg and rhombohedral Sb.", "Our list of phases has no other structure of this formula, so none was compared.", "Without spin–orbit coupling, a narrow gap in r²SCAN+rVV10 of a compound of Sb, Te, Hg or Tl can be too wide as well as too narrow."], "structure": {"cell": {"a": 7.424, "b": 14.312, "c": 7.047}, "sites": [["Ba", "8j", 0.1887, 0.3589, 0], ["Mg", "4a", 0, 0, 0.25], ["Sb", "8j", 0.2141, 0.1128, 0]], "relaxed_in": "r²SCAN+rVV10", "before_relaxation": {"source": "a guess, made by putting other elements into another crystal's structure, and relaxing or resizing it with learned potentials", "space_group": "Ibam", "cell": {"a": 7.402, "b": 14.414, "c": 7.091}, "sites": [["Ba", "8j", 0.191, 0.3586, 0], ["Mg", "4a", 0, 0, 0.25], ["Sb", "8j", 0.2131, 0.1124, 0]]}}, "values": {"formation_energy_eV_per_atom": -1.165, "energy_above_hull_meV_per_atom": 0, "cohesive_energy_eV_per_atom": 3.54, "band_gap_eV": 0.91, "gap_is_direct": true, "least_direct_gap_eV": 0.91, "density_g_per_cm3": 4.81, "volume_Å3_per_atom": 37.44, "magnetic_order": "none", "formation_energy_with_spin_orbit_eV_per_atom": -1.166, "band_gap_with_spin_orbit_eV": 0.84, "least_direct_gap_with_spin_orbit_eV": 0.89, "dimensions_of_bonding": 3, "is_polar": false, "nearest_neighbours_Å": {"Mg–Sb": 2.87, "Ba–Sb": 3.53}, "neighbours": {"Ba": "6 Sb at 3.53 to 3.92 Å and 2 Mg at 3.54 Å", "Mg": "4 Sb at 2.87 Å, 2 Mg at 3.52 Å and 4 Ba at 3.54 Å", "Sb": "2 Mg at 2.87 Å (76° apart) and 6 Ba at 3.53 to 3.92 Å"}, "lowest_mixture_of_other_formulas": [{"formula": "Ba3Sb2", "space_group": "Pnma", "share_of_atoms": 0.5, "formation_energy_eV_per_atom": -1.299, "structure_is_from": "our own calculations"}, {"formula": "BaMg2Sb2", "space_group": "P-3m1", "share_of_atoms": 0.5, "formation_energy_eV_per_atom": -0.958, "structure_is_from": "the Materials Project"}], "energy_above_that_mixture_meV_per_atom": -36}, "notes_on_the_results": {"notes": ["The relaxed crystal is itself among the listed phases, one built by analogy with a form of Ba₂ZnSb₂.", "No moments survive from a start with parallel spins.", "The band gap is direct, at the zone-boundary point k = (0, 1, 0). Here k is in the reciprocal axes of the conventional cell."]}, "run_times": {"relaxation_and_ground_state": ["The learned potential PET-MAD, first guess at the structure, which DFT may not use (10 atoms): 9 s on 4 vCPUs (AMD EPYC).", "r²SCAN+rVV10 single point, 2 runs (10 atoms, 32 k-points): 9 s and 16 s (spin-polarised) on 4 vCPUs (AMD EPYC).", "r²SCAN+rVV10 relaxation, 2 runs (10 atoms): 10 s (120 k-points, 2 steps) and 11 s (48 k-points, 6 steps) on 16 vCPUs (AMD EPYC).", "r²SCAN+rVV10 single point with band energies, 2 runs (10 atoms, 72 k-points): 8 s (bands at 25 k-points) and 9 s (bands at 80 k-points) on 16 vCPUs (AMD EPYC).", "r²SCAN+rVV10+SOC single point with band energies (10 atoms, 32 k-points, bands at 10 k-points): 12 s on 16 vCPUs (AMD EPYC).", "Together these used 16 vCPU-minutes."]}}